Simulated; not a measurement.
{"material": "amorphous Zn₀.₇Sc₀.₃O₀.₇N₀.₃ on 4H-SiC", "family": "amorphous insulators on GaN and silicon carbide", "design": {"channel": "4H-SiC", "host": "Zn", "guest": "Sc", "share": 0.3, "nitrogen": 0.3}, "what": "one periodic stack of amorphous Zn₀.₇Sc₀.₃O₀.₇N₀.₃ and 4H-SiC(0001), with two interfaces", "formula": "Sc19Zn44C120H24N23O50Si120", "method": "Quenched from the melt with the learned potential PET-MAD, and partly relaxed in r²SCAN with the channel's inner planes held. The barriers use this stack's line-up, HSE06 edges for the channel, and dielectric-dependent PBE0 edges for the vibrating glass. The channel is two mirrored halves, whose backs are capped with hydrogen and face each other across a gap.", "check_against_measurements": {"summary": "Barriers for holes were compared with 18 photoemission values from three groups, mostly of simple oxides on GaN. A change of insulator within one group's values was 0.63 eV off, against 1.03 eV for predicting no change, but among the metal oxides alone it was hardly better than predicting no change. Barriers for electrons failed the same check (1.6 eV off, no better than no change), and oxynitrides, the interface's own dipole and the other properties are unchecked.", "properties": {"barrier for holes": {"bar": "missed, with an error in a change of 0.63 eV, where 0.5 was allowed and predicting no change gives 1.03", "least_change_taken_as_resolved": "0.65 eV"}}, "failed": {"barrier for electrons": "an error in a change of 1.63 eV, against a bar of 0.50 and 1.60 for predicting no change"}}, "known_limit": "Against 12 measured cases on GaN and SiC, ten of this method's conduction edges were within about 0.8 eV, as often high as low. MgO's was about 3 eV too low, and that of an oxide of Al and Ti 1.5 eV too high. So a change in the barrier for electrons between insulators was no better than predicting none.", "caveats": ["By our own rule, a cell is partly crystallised if its cations' strongest Bragg peak is over half a perfect crystal's. Glassy ones have 0.15 to 0.4 of it, and some lie between.", "The hybrid's gaps of these glasses can miss those of real films by about 2 eV either way. Silica's is 9.9 eV against a measured 8.9 (Afanas'ev and Stesmans, 2000), and MgO's barriers on GaN are 2.3 eV for holes and 0.1 for electrons, against a measured 1.2 and 2.8 (Supardan and colleagues, 2019)."], "quench_ps": 13.8, "partly_crystallised": false, "strongest_bragg_peak_of_the_cations": 0.352, "barriers_ev": {"electrons": -0.708, "holes": 0.421}, "r2scan_gap_at_one_k_point_ev": 0.013, "largest_force_left_ev_angstrom": 0.057, "structure_from_learned_potential": {"lattice_angstrom": [[9.228, 5.328, 0.0], [-9.228, 5.328, 0.0], [0.0, 0.0, 48.521]], "sites_fractional": [["Si", 0.9986, 0.5001, 0.5651], ["Si", 0.1631, 0.8345, 0.5675], ["Si", 0.9978, 0.9996, 0.5651], ["Si", 0.1654, 0.3351, 0.5655], ["Si", 0.333, 0.6691, 0.5674], ["Si", 0.334, 0.1691, 0.5654], ["Si", 0.5028, 0.5027, 0.5653], ["Si", 0.6647, 0.8354, 0.5662], ["Si", 0.5017, 0.0027, 0.5645], ["Si", 0.6665, 0.3333, 0.5658], ["Si", 0.833, 0.6634, 0.5653], ["Si", 0.8369, 0.1704, 0.5621], ["C", 0.1662, 0.6687, 0.5531], ["C", 0.3328, 0.0012, 0.5529], ["C", 0.1661, 0.1668, 0.5525], ["C", 0.3344, 0.5024, 0.5529], ["C", 0.4986, 0.8344, 0.5524], ["C", 0.5001, 0.3344, 0.5521], ["C", 0.6673, 0.6693, 0.5523], ["C", 0.8326, 0.9998, 0.5515], ["C", 0.6669, 0.1677, 0.5513], ["C", 0.8324, 0.4981, 0.5516], ["C", 0.9991, 0.8341, 0.5524], ["C", 0.0025, 0.3371, 0.5508], ["Si", 0.1667, 0.6673, 0.5139], ["Si", 0.3328, 0.9998, 0.5135], ["Si", 0.1666, 0.1666, 0.5133], ["Si", 0.3335, 0.5008, 0.5137], ["Si", 0.4995, 0.833, 0.5135], ["Si", 0.5, 0.3336, 0.5133], ["Si", 0.6667, 0.6673, 0.5134], ["Si", 0.833, 0.9991, 0.5129], ["Si", 0.6663, 0.1669, 0.5128], ["Si", 0.8331, 0.4996, 0.5131], ["Si", 0.0, 0.8334, 0.5135], ["Si", 0.0009, 0.3347, 0.5126], ["C", 0.1667, 0.5, 0.5], ["C", 0.3333, 0.8333, 0.5], ["C", 0.1667, 1.0, 0.5], ["C", 0.3333, 0.3333, 0.5], ["C", 0.5, 0.6667, 0.5], ["C", 0.5, 0.1667, 0.5], ["C", 0.6667, 0.5, 0.5], ["C", 0.8333, 0.8333, 0.5], ["C", 0.6667, 1.0, 0.5], ["C", 0.8333, 0.3333, 0.5], ["C", 0.0, 0.6667, 0.5], ["C", 0.0, 0.1667, 0.5], ["Si", 0.1667, 0.5, 0.461], ["Si", 0.3333, 0.8333, 0.461], ["Si", 0.1667, 1.0, 0.461], ["Si", 0.3333, 0.3333, 0.461], ["Si", 0.5, 0.6667, 0.461], ["Si", 0.5, 0.1667, 0.461], ["Si", 0.6667, 0.5, 0.461], ["Si", 0.8333, 0.8333, 0.461], ["Si", 0.6667, 1.0, 0.461], ["Si", 0.8333, 0.3333, 0.461], ["Si", 0.0, 0.6667, 0.461], ["Si", 0.0, 0.1667, 0.461], ["C", 0.1667, 0.6667, 0.448], ["C", 0.3333, 0.0, 0.448], ["C", 0.1667, 0.1667, 0.448], ["C", 0.3333, 0.5, 0.448], ["C", 0.5, 0.8333, 0.448], ["C", 0.5, 0.3333, 0.448], ["C", 0.6667, 0.6667, 0.448], ["C", 0.8333, 0.0, 0.448], ["C", 0.6667, 0.1667, 0.448], ["C", 0.8333, 0.5, 0.448], ["C", 0.0, 0.8333, 0.448], ["C", 0.0, 0.3333, 0.448], ["Si", 0.1667, 0.6667, 0.4091], ["Si", 0.3333, 0.0, 0.4091], ["Si", 0.1667, 0.1667, 0.4091], ["Si", 0.3333, 0.5, 0.4091], ["Si", 0.5, 0.8333, 0.4091], ["Si", 0.5, 0.3333, 0.4091], ["Si", 0.6667, 0.6667, 0.4091], ["Si", 0.8333, 0.0, 0.4091], ["Si", 0.6667, 0.1667, 0.4091], ["Si", 0.8333, 0.5, 0.4091], ["Si", 0.0, 0.8333, 0.4091], ["Si", 0.0, 0.3333, 0.4091], ["C", 1.0, 0.5, 0.3963], ["C", 0.1667, 0.8333, 0.3963], ["C", 0.0, 0.0, 0.3963], ["C", 0.1667, 0.3333, 0.3963], ["C", 0.3333, 0.6667, 0.3963], ["C", 0.3333, 0.1667, 0.3963], ["C", 0.5, 0.5, 0.3963], ["C", 0.6667, 0.8333, 0.3963], ["C", 0.5, 1.0, 0.3963], ["C", 0.6667, 0.3333, 0.3963], ["C", 0.8333, 0.6667, 0.3963], ["C", 0.8333, 0.1667, 0.3963], ["Si", 1.0, 0.5, 0.3572], ["Si", 0.1667, 0.8333, 0.3572], ["Si", 0.0, 0.0, 0.3572], ["Si", 0.1667, 0.3333, 0.3572], ["Si", 0.3333, 0.6667, 0.3572], ["Si", 0.3333, 0.1667, 0.3572], ["Si", 0.5, 0.5, 0.3572], ["Si", 0.6667, 0.8333, 0.3572], ["Si", 0.5, 1.0, 0.3572], ["Si", 0.6667, 0.3333, 0.3572], ["Si", 0.8333, 0.6667, 0.3572], ["Si", 0.8333, 0.1667, 0.3572], ["C", 0.1667, 0.6667, 0.3442], ["C", 0.3333, 0.0, 0.3442], ["C", 0.1667, 0.1667, 0.3442], ["C", 0.3333, 0.5, 0.3442], ["C", 0.5, 0.8333, 0.3442], ["C", 0.5, 0.3333, 0.3442], ["C", 0.6667, 0.6667, 0.3442], ["C", 0.8333, 0.0, 0.3442], ["C", 0.6667, 0.1667, 0.3442], ["C", 0.8333, 0.5, 0.3442], ["C", 0.0, 0.8333, 0.3442], ["C", 0.0, 0.3333, 0.3442], ["H", 0.1667, 0.6667, 0.3222], ["H", 0.3333, 0.0, 0.3222], ["H", 0.1667, 0.1667, 0.3222], ["H", 0.3333, 0.5, 0.3222], ["H", 0.5, 0.8333, 0.3222], ["H", 0.5, 0.3333, 0.3222], ["H", 0.6667, 0.6667, 0.3222], ["H", 0.8333, 0.0, 0.3222], ["H", 0.6667, 0.1667, 0.3222], ["H", 0.8333, 0.5, 0.3222], ["H", 0.0, 0.8333, 0.3222], ["H", 0.0, 0.3333, 0.3222], ["Si", 0.0001, 0.4989, 0.9972], ["Si", 0.1692, 0.8354, 0.0007], ["Si", 0.9992, 0.9998, 0.9985], ["Si", 0.1692, 0.336, 0.9996], ["Si", 0.3305, 0.6677, 0.9975], ["Si", 0.3315, 0.1646, 0.0002], ["Si", 0.4999, 0.5031, 0.0004], ["Si", 0.6668, 0.8342, 0.9986], ["Si", 0.4998, 0.002, 0.999], ["Si", 0.668, 0.3356, 0.0069], ["Si", 0.8337, 0.6709, 0.9982], ["Si", 0.8368, 0.168, 0.9994], ["C", 0.166, 0.6662, 0.0127], ["C", 0.3356, 0.002, 0.0136], ["C", 0.1659, 0.1668, 0.0126], ["C", 0.3329, 0.5028, 0.0128], ["C", 0.4999, 0.8344, 0.0117], ["C", 0.499, 0.3333, 0.0135], ["C", 0.6684, 0.67, 0.0127], ["C", 0.8327, 0.9997, 0.0125], ["C", 0.6689, 0.1677, 0.0128], ["C", 0.8352, 0.5039, 0.0125], ["C", 0.9999, 0.8348, 0.0123], ["C", 0.001, 0.3339, 0.0124], ["Si", 0.1668, 0.666, 0.0512], ["Si", 0.3335, 0.9998, 0.052], ["Si", 0.1659, 0.1662, 0.0515], ["Si", 0.3329, 0.5011, 0.0515], ["Si", 0.4994, 0.8328, 0.051], ["Si", 0.4994, 0.3333, 0.0527], ["Si", 0.6673, 0.6682, 0.0515], ["Si", 0.8334, 0.9996, 0.0514], ["Si", 0.6671, 0.166, 0.0524], ["Si", 0.8347, 0.5018, 0.052], ["Si", 0.9995, 0.8337, 0.0513], ["Si", 0.0008, 0.3338, 0.0513], ["C", 0.1667, 0.5, 0.0648], ["C", 0.3333, 0.8333, 0.0648], ["C", 0.1667, 1.0, 0.0648], ["C", 0.3333, 0.3333, 0.0648], ["C", 0.5, 0.6667, 0.0648], ["C", 0.5, 0.1667, 0.0648], ["C", 0.6667, 0.5, 0.0648], ["C", 0.8333, 0.8333, 0.0648], ["C", 0.6667, 1.0, 0.0648], ["C", 0.8333, 0.3333, 0.0648], ["C", 0.0, 0.6667, 0.0648], ["C", 0.0, 0.1667, 0.0648], ["Si", 0.1667, 0.5, 0.1038], ["Si", 0.3333, 0.8333, 0.1038], ["Si", 0.1667, 1.0, 0.1038], ["Si", 0.3333, 0.3333, 0.1038], ["Si", 0.5, 0.6667, 0.1038], ["Si", 0.5, 0.1667, 0.1038], ["Si", 0.6667, 0.5, 0.1038], ["Si", 0.8333, 0.8333, 0.1038], ["Si", 0.6667, 1.0, 0.1038], ["Si", 0.8333, 0.3333, 0.1038], ["Si", 0.0, 0.6667, 0.1038], ["Si", 0.0, 0.1667, 0.1038], ["C", 0.1667, 0.6667, 0.1168], ["C", 0.3333, 0.0, 0.1168], ["C", 0.1667, 0.1667, 0.1168], ["C", 0.3333, 0.5, 0.1168], ["C", 0.5, 0.8333, 0.1168], ["C", 0.5, 0.3333, 0.1168], ["C", 0.6667, 0.6667, 0.1168], ["C", 0.8333, 0.0, 0.1168], ["C", 0.6667, 0.1667, 0.1168], ["C", 0.8333, 0.5, 0.1168], ["C", 0.0, 0.8333, 0.1168], ["C", 0.0, 0.3333, 0.1168], ["Si", 0.1667, 0.6667, 0.1557], ["Si", 0.3333, 0.0, 0.1557], ["Si", 0.1667, 0.1667, 0.1557], ["Si", 0.3333, 0.5, 0.1557], ["Si", 0.5, 0.8333, 0.1557], ["Si", 0.5, 0.3333, 0.1557], ["Si", 0.6667, 0.6667, 0.1557], ["Si", 0.8333, 0.0, 0.1557], ["Si", 0.6667, 0.1667, 0.1557], ["Si", 0.8333, 0.5, 0.1557], ["Si", 0.0, 0.8333, 0.1557], ["Si", 0.0, 0.3333, 0.1557], ["C", 1.0, 0.5, 0.1685], ["C", 0.1667, 0.8333, 0.1685], ["C", 0.0, 0.0, 0.1685], ["C", 0.1667, 0.3333, 0.1685], ["C", 0.3333, 0.6667, 0.1685], ["C", 0.3333, 0.1667, 0.1685], ["C", 0.5, 0.5, 0.1685], ["C", 0.6667, 0.8333, 0.1685], ["C", 0.5, 1.0, 0.1685], ["C", 0.6667, 0.3333, 0.1685], ["C", 0.8333, 0.6667, 0.1685], ["C", 0.8333, 0.1667, 0.1685], ["Si", 1.0, 0.5, 0.2076], ["Si", 0.1667, 0.8333, 0.2076], ["Si", 0.0, 0.0, 0.2076], ["Si", 0.1667, 0.3333, 0.2076], ["Si", 0.3333, 0.6667, 0.2076], ["Si", 0.3333, 0.1667, 0.2076], ["Si", 0.5, 0.5, 0.2076], ["Si", 0.6667, 0.8333, 0.2076], ["Si", 0.5, 1.0, 0.2076], ["Si", 0.6667, 0.3333, 0.2076], ["Si", 0.8333, 0.6667, 0.2076], ["Si", 0.8333, 0.1667, 0.2076], ["C", 0.1667, 0.6667, 0.2206], ["C", 0.3333, 0.0, 0.2206], ["C", 0.1667, 0.1667, 0.2206], ["C", 0.3333, 0.5, 0.2206], ["C", 0.5, 0.8333, 0.2206], ["C", 0.5, 0.3333, 0.2206], ["C", 0.6667, 0.6667, 0.2206], ["C", 0.8333, 0.0, 0.2206], ["C", 0.6667, 0.1667, 0.2206], ["C", 0.8333, 0.5, 0.2206], ["C", 0.0, 0.8333, 0.2206], ["C", 0.0, 0.3333, 0.2206], ["H", 0.1667, 0.6667, 0.2426], ["H", 0.3333, 0.0, 0.2426], ["H", 0.1667, 0.1667, 0.2426], ["H", 0.3333, 0.5, 0.2426], ["H", 0.5, 0.8333, 0.2426], ["H", 0.5, 0.3333, 0.2426], ["H", 0.6667, 0.6667, 0.2426], ["H", 0.8333, 0.0, 0.2426], ["H", 0.6667, 0.1667, 0.2426], ["H", 0.8333, 0.5, 0.2426], ["H", 0.0, 0.8333, 0.2426], ["H", 0.0, 0.3333, 0.2426], ["N", 0.2395, 0.7477, 0.7022], ["Sc", 0.238, 0.3157, 0.6778], ["N", 0.0449, 0.2728, 0.6996], ["Sc", 0.4987, 0.5545, 0.8324], ["O", 0.9707, 0.6506, 0.8572], ["O", 0.1335, 0.4686, 0.6575], ["N", 0.1591, 0.8399, 0.6028], ["Sc", 0.6624, 0.9744, 0.6748], ["Zn", 0.3269, 0.8396, 0.6177], ["Sc", 0.4903, 0.9652, 0.873], ["O", 0.5527, 0.1359, 0.7591], ["Zn", 0.4659, 0.6283, 0.9447], ["Zn", 0.8741, 0.9734, 0.8863], ["Zn", 0.1538, 0.9913, 0.6263], ["O", 0.5101, 0.5024, 0.5994], ["Zn", 0.6713, 0.491, 0.9502], ["Sc", 0.247, 0.4026, 0.8884], ["Zn", 0.0084, 0.6723, 0.9483], ["Zn", 0.4238, 0.8611, 0.7189], ["N", 0.7987, 0.9204, 0.6949], ["O", 0.3972, 0.3182, 0.7559], ["Zn", 0.953, 0.1149, 0.7743], ["N", 0.1102, 0.5158, 0.7564], ["O", 0.2978, 0.8207, 0.8596], ["Sc", 0.8023, 0.6748, 0.861], ["Sc", 0.9334, 0.3479, 0.6754], ["Zn", 0.1451, 0.4197, 0.7265], ["O", 0.1751, 0.597, 0.8216], ["Zn", 0.8998, 0.3973, 0.7588], ["O", 0.1435, 0.7589, 0.9165], ["Zn", 0.3888, 0.2416, 0.8513], ["N", 0.8015, 0.1558, 0.6488], ["O", 0.8213, 0.1857, 0.7537], ["O", 0.9895, 0.001, 0.5997], ["Sc", 0.731, 0.9167, 0.8309], ["O", 0.1425, 0.5028, 0.9009], ["Zn", 0.4662, 0.6889, 0.7674], ["O", 0.0369, 0.8329, 0.6556], ["O", 0.1724, 0.3331, 0.9656], ["Zn", 0.4972, 0.6827, 0.6228], ["O", 0.3385, 0.1743, 0.6], ["Zn", 0.9496, 0.0833, 0.7138], ["Zn", 0.0977, 0.1996, 0.836], ["Sc", 0.6401, 0.0014, 0.7696], ["Zn", 0.5599, 0.4288, 0.8954], ["Zn", 0.2958, 0.6276, 0.6798], ["Zn", 0.4426, 0.1417, 0.6823], ["Sc", 0.6746, 0.4988, 0.6256], ["N", 0.4991, 0.4955, 0.9664], ["Zn", 0.7215, 0.4603, 0.6822], ["N", 0.5595, 0.3297, 0.9267], ["O", 0.153, 0.159, 0.6468], ["O", 0.504, 0.9078, 0.912], ["O", 0.931, 0.0237, 0.8492], ["O", 0.8141, 0.3824, 0.7075], ["Sc", 0.3769, 0.0262, 0.7826], ["O", 0.355, 0.9915, 0.6503], ["O", 0.9919, 0.0013, 0.9647], ["N", 0.6568, 0.5718, 0.7092], ["O", 0.8485, 0.1783, 0.5956], ["Zn", 0.809, 0.8049, 0.6147], ["Zn", 0.0729, 0.6983, 0.8216], ["Zn", 0.6702, 0.7647, 0.7195], ["Sc", 0.134, 0.6683, 0.8816], ["O", 0.8465, 0.0753, 0.9152], ["Zn", 0.4667, 0.4267, 0.723], ["O", 0.7722, 0.9658, 0.7921], ["O", 0.5641, 0.307, 0.6563], ["O", 0.4504, 0.8978, 0.7957], ["N", 0.9884, 0.4928, 0.963], ["N", 0.6628, 0.8429, 0.6017], ["N", 0.1556, 0.3298, 0.6004], ["O", 0.0213, 0.7881, 0.7947], ["N", 0.7743, 0.7707, 0.8977], ["Zn", 0.8804, 0.8335, 0.6729], ["Sc", 0.6718, 0.999, 0.9402], ["O", 0.6682, 0.8362, 0.9638], ["O", 0.8348, 0.1573, 0.9658], ["Zn", 0.8116, 0.7926, 0.9374], ["O", 0.1787, 0.237, 0.9145], ["O", 0.337, 0.1698, 0.9669], ["N", 0.6578, 0.3244, 0.6007], ["O", 0.1801, 0.8453, 0.9676], ["O", 0.244, 0.9616, 0.7516], ["Sc", 0.4929, 0.1661, 0.6241], ["Zn", 0.8198, 0.6467, 0.7939], ["Zn", 0.822, 0.3311, 0.6206], ["O", 0.5574, 0.054, 0.6993], ["Zn", 0.1691, 0.5036, 0.6183], ["N", 0.291, 0.3464, 0.8484], ["Zn", 0.5202, 0.1728, 0.9472], ["Zn", 0.5619, 0.7012, 0.8882], ["Zn", 0.1927, 0.8414, 0.6752], ["N", 0.3286, 0.6727, 0.9617], ["Zn", 0.6849, 0.2014, 0.7257], ["Sc", 0.0009, 0.1684, 0.6237], ["O", 0.8595, 0.4903, 0.6497], ["N", 0.8339, 0.6668, 0.9628], ["Zn", 0.9925, 0.6695, 0.6223], ["Zn", 0.1477, 0.5129, 0.9422], ["Zn", 0.6892, 0.0209, 0.6166], ["N", 0.8291, 0.6509, 0.5998], ["Zn", 0.033, 0.8491, 0.7547], ["N", 0.5287, 0.7425, 0.8501], ["Sc", 0.0117, 0.1661, 0.9417], ["Zn", 0.5519, 0.6061, 0.6752], ["Zn", 0.2489, 0.1395, 0.738], ["O", 0.6145, 0.4883, 0.8592], ["O", 0.4034, 0.5615, 0.7953], ["O", 0.9942, 0.4935, 0.5992], ["Zn", 0.5616, 0.3278, 0.7734], ["O", 0.7281, 0.6964, 0.8223], ["O", 0.7646, 0.4781, 0.7699], ["O", 0.3314, 0.2156, 0.7007], ["O", 0.5011, 0.7669, 0.6634], ["O", 0.0335, 0.0413, 0.7468], ["Zn", 0.5896, 0.1675, 0.8313], ["N", 0.5085, 0.0112, 0.9639], ["O", 0.4018, 0.4633, 0.651], ["Zn", 0.3773, 0.7562, 0.8281], ["O", 0.4768, 0.2129, 0.8085], ["N", 0.4381, 0.5222, 0.9089], ["O", 0.7212, 0.6808, 0.6498], ["Zn", 0.3247, 0.3429, 0.6185], ["O", 0.6599, 0.052, 0.8448], ["O", 0.0629, 0.2595, 0.8008], ["N", 0.5572, 0.8285, 0.7412], ["O", 0.4734, 0.1416, 0.8656], ["O", 0.3399, 0.5007, 0.7057], ["Sc", 0.1813, 0.4678, 0.7936], ["Zn", 0.108, 0.67, 0.7331], ["Sc", 0.3617, 0.3288, 0.9405], ["O", 0.5088, 0.0115, 0.5991], ["Zn", 0.831, 0.6091, 0.7322], ["Sc", 0.3271, 0.8406, 0.9409], ["N", 0.3335, 0.6736, 0.6029]]}, "structure_after_r2scan": {"lattice_angstrom": [[9.228, 5.328, 0.0], [-9.228, 5.328, 0.0], [0.0, 0.0, 48.521]], "sites_fractional": [["Si", 0.9977, 0.4981, 0.5649], ["Si", 0.1631, 0.8323, 0.5671], ["Si", 0.9973, 0.9987, 0.5651], ["Si", 0.1648, 0.3334, 0.5653], ["Si", 0.3328, 0.6681, 0.5669], ["Si", 0.3334, 0.1675, 0.5652], ["Si", 0.5024, 0.5013, 0.5652], ["Si", 0.6646, 0.8342, 0.5659], ["Si", 0.5016, 0.0016, 0.5644], ["Si", 0.6656, 0.3318, 0.5657], ["Si", 0.8331, 0.6621, 0.5652], ["Si", 0.8365, 0.1693, 0.5623], ["C", 0.165, 0.6667, 0.5529], ["C", 0.3321, 0.9995, 0.5529], ["C", 0.1656, 0.1651, 0.5525], ["C", 0.3339, 0.5011, 0.5529], ["C", 0.4978, 0.8331, 0.5523], ["C", 0.4991, 0.3331, 0.5521], ["C", 0.6665, 0.6678, 0.5522], ["C", 0.8321, 0.9988, 0.5515], ["C", 0.6666, 0.1663, 0.5514], ["C", 0.8318, 0.4968, 0.5515], ["C", 0.9981, 0.8328, 0.5524], ["C", 0.0016, 0.3356, 0.5508], ["Si", 0.1666, 0.6668, 0.5136], ["Si", 0.3328, 0.9996, 0.5134], ["Si", 0.1665, 0.1664, 0.5133], ["Si", 0.3335, 0.5006, 0.5136], ["Si", 0.4996, 0.833, 0.5133], ["Si", 0.4999, 0.3335, 0.5132], ["Si", 0.6669, 0.6671, 0.5133], ["Si", 0.833, 0.9991, 0.5128], ["Si", 0.6665, 0.1669, 0.5128], ["Si", 0.833, 0.4992, 0.513], ["Si", 0.0001, 0.8333, 0.5133], ["Si", 0.0007, 0.3344, 0.5125], ["C", 0.1667, 0.5, 0.5], ["C", 0.3333, 0.8333, 0.5], ["C", 0.1667, 1.0, 0.5], ["C", 0.3333, 0.3333, 0.5], ["C", 0.5, 0.6667, 0.5], ["C", 0.5, 0.1667, 0.5], ["C", 0.6667, 0.5, 0.5], ["C", 0.8333, 0.8333, 0.5], ["C", 0.6667, 1.0, 0.5], ["C", 0.8333, 0.3333, 0.5], ["C", 0.0, 0.6667, 0.5], ["C", 0.0, 0.1667, 0.5], ["Si", 0.1667, 0.5, 0.461], ["Si", 0.3333, 0.8333, 0.461], ["Si", 0.1667, 1.0, 0.461], ["Si", 0.3333, 0.3333, 0.461], ["Si", 0.5, 0.6667, 0.461], ["Si", 0.5, 0.1667, 0.461], ["Si", 0.6667, 0.5, 0.461], ["Si", 0.8333, 0.8333, 0.461], ["Si", 0.6667, 1.0, 0.461], ["Si", 0.8333, 0.3333, 0.461], ["Si", 0.0, 0.6667, 0.461], ["Si", 0.0, 0.1667, 0.461], ["C", 0.1667, 0.6667, 0.448], ["C", 0.3333, 0.0, 0.448], ["C", 0.1667, 0.1667, 0.448], ["C", 0.3333, 0.5, 0.448], ["C", 0.5, 0.8333, 0.448], ["C", 0.5, 0.3333, 0.448], ["C", 0.6667, 0.6667, 0.448], ["C", 0.8333, 0.0, 0.448], ["C", 0.6667, 0.1667, 0.448], ["C", 0.8333, 0.5, 0.448], ["C", 0.0, 0.8333, 0.448], ["C", 0.0, 0.3333, 0.448], ["Si", 0.1667, 0.6667, 0.4091], ["Si", 0.3333, 0.0, 0.4091], ["Si", 0.1667, 0.1667, 0.4091], ["Si", 0.3333, 0.5, 0.4091], ["Si", 0.5, 0.8333, 0.4091], ["Si", 0.5, 0.3333, 0.4091], ["Si", 0.6667, 0.6667, 0.4091], ["Si", 0.8333, 0.0, 0.4091], ["Si", 0.6667, 0.1667, 0.4091], ["Si", 0.8333, 0.5, 0.4091], ["Si", 0.0, 0.8333, 0.4091], ["Si", 0.0, 0.3333, 0.4091], ["C", 1.0, 0.5, 0.3963], ["C", 0.1667, 0.8333, 0.3963], ["C", 0.0, 0.0, 0.3963], ["C", 0.1667, 0.3333, 0.3963], ["C", 0.3333, 0.6667, 0.3963], ["C", 0.3333, 0.1667, 0.3963], ["C", 0.5, 0.5, 0.3963], ["C", 0.6667, 0.8333, 0.3963], ["C", 0.5, 1.0, 0.3963], ["C", 0.6667, 0.3333, 0.3963], ["C", 0.8333, 0.6667, 0.3963], ["C", 0.8333, 0.1667, 0.3963], ["Si", 1.0, 0.5, 0.3572], ["Si", 0.1667, 0.8333, 0.3572], ["Si", 0.0, 0.0, 0.3572], ["Si", 0.1667, 0.3333, 0.3572], ["Si", 0.3333, 0.6667, 0.3572], ["Si", 0.3333, 0.1667, 0.3572], ["Si", 0.5, 0.5, 0.3572], ["Si", 0.6667, 0.8333, 0.3572], ["Si", 0.5, 1.0, 0.3572], ["Si", 0.6667, 0.3333, 0.3572], ["Si", 0.8333, 0.6667, 0.3572], ["Si", 0.8333, 0.1667, 0.3572], ["C", 0.1667, 0.6667, 0.3442], ["C", 0.3333, 0.0, 0.3442], ["C", 0.1667, 0.1667, 0.3442], ["C", 0.3333, 0.5, 0.3442], ["C", 0.5, 0.8333, 0.3442], ["C", 0.5, 0.3333, 0.3442], ["C", 0.6667, 0.6667, 0.3442], ["C", 0.8333, 0.0, 0.3442], ["C", 0.6667, 0.1667, 0.3442], ["C", 0.8333, 0.5, 0.3442], ["C", 0.0, 0.8333, 0.3442], ["C", 0.0, 0.3333, 0.3442], ["H", 0.1667, 0.6667, 0.3222], ["H", 0.3333, 0.0, 0.3222], ["H", 0.1667, 0.1667, 0.3222], ["H", 0.3333, 0.5, 0.3222], ["H", 0.5, 0.8333, 0.3222], ["H", 0.5, 0.3333, 0.3222], ["H", 0.6667, 0.6667, 0.3222], ["H", 0.8333, 0.0, 0.3222], ["H", 0.6667, 0.1667, 0.3222], ["H", 0.8333, 0.5, 0.3222], ["H", 0.0, 0.8333, 0.3222], ["H", 0.0, 0.3333, 0.3222], ["Si", 0.0005, 0.4981, 0.9979], ["Si", 0.1691, 0.8351, 0.0006], ["Si", 0.9986, 0.9981, 0.9986], ["Si", 0.1684, 0.3341, 0.9996], ["Si", 0.3299, 0.6657, 0.9977], ["Si", 0.3311, 0.1633, 0.0003], ["Si", 0.4999, 0.502, 0.0004], ["Si", 0.6661, 0.8327, 0.9986], ["Si", 0.4986, 0.0003, 0.9991], ["Si", 0.6676, 0.3342, 0.0073], ["Si", 0.8335, 0.6693, 0.9984], ["Si", 0.8363, 0.1666, 0.9993], ["C", 0.1658, 0.6658, 0.0127], ["C", 0.3349, 0.0009, 0.0136], ["C", 0.1656, 0.1656, 0.0124], ["C", 0.3322, 0.5011, 0.0127], ["C", 0.4993, 0.8328, 0.0116], ["C", 0.499, 0.3324, 0.0135], ["C", 0.668, 0.6686, 0.0126], ["C", 0.8322, 0.9985, 0.0124], ["C", 0.6683, 0.1663, 0.0126], ["C", 0.8349, 0.5024, 0.0125], ["C", 0.9999, 0.8335, 0.0123], ["C", 0.0007, 0.3327, 0.0124], ["Si", 0.1669, 0.6659, 0.0514], ["Si", 0.3333, 0.9996, 0.0519], ["Si", 0.1657, 0.1658, 0.0515], ["Si", 0.3328, 0.5009, 0.0515], ["Si", 0.4991, 0.8325, 0.051], ["Si", 0.4994, 0.3331, 0.0527], ["Si", 0.6673, 0.6681, 0.0515], ["Si", 0.8333, 0.9994, 0.0513], ["Si", 0.6669, 0.1659, 0.0524], ["Si", 0.8346, 0.5013, 0.0523], ["Si", 0.9995, 0.8335, 0.0514], ["Si", 0.0008, 0.3334, 0.0514], ["C", 0.1667, 0.5, 0.0648], ["C", 0.3333, 0.8333, 0.0648], ["C", 0.1667, 1.0, 0.0648], ["C", 0.3333, 0.3333, 0.0648], ["C", 0.5, 0.6667, 0.0648], ["C", 0.5, 0.1667, 0.0648], ["C", 0.6667, 0.5, 0.0648], ["C", 0.8333, 0.8333, 0.0648], ["C", 0.6667, 1.0, 0.0648], ["C", 0.8333, 0.3333, 0.0648], ["C", 0.0, 0.6667, 0.0648], ["C", 0.0, 0.1667, 0.0648], ["Si", 0.1667, 0.5, 0.1038], ["Si", 0.3333, 0.8333, 0.1038], ["Si", 0.1667, 1.0, 0.1038], ["Si", 0.3333, 0.3333, 0.1038], ["Si", 0.5, 0.6667, 0.1038], ["Si", 0.5, 0.1667, 0.1038], ["Si", 0.6667, 0.5, 0.1038], ["Si", 0.8333, 0.8333, 0.1038], ["Si", 0.6667, 1.0, 0.1038], ["Si", 0.8333, 0.3333, 0.1038], ["Si", 0.0, 0.6667, 0.1038], ["Si", 0.0, 0.1667, 0.1038], ["C", 0.1667, 0.6667, 0.1168], ["C", 0.3333, 0.0, 0.1168], ["C", 0.1667, 0.1667, 0.1168], ["C", 0.3333, 0.5, 0.1168], ["C", 0.5, 0.8333, 0.1168], ["C", 0.5, 0.3333, 0.1168], ["C", 0.6667, 0.6667, 0.1168], ["C", 0.8333, 0.0, 0.1168], ["C", 0.6667, 0.1667, 0.1168], ["C", 0.8333, 0.5, 0.1168], ["C", 0.0, 0.8333, 0.1168], ["C", 0.0, 0.3333, 0.1168], ["Si", 0.1667, 0.6667, 0.1557], ["Si", 0.3333, 0.0, 0.1557], ["Si", 0.1667, 0.1667, 0.1557], ["Si", 0.3333, 0.5, 0.1557], ["Si", 0.5, 0.8333, 0.1557], ["Si", 0.5, 0.3333, 0.1557], ["Si", 0.6667, 0.6667, 0.1557], ["Si", 0.8333, 0.0, 0.1557], ["Si", 0.6667, 0.1667, 0.1557], ["Si", 0.8333, 0.5, 0.1557], ["Si", 0.0, 0.8333, 0.1557], ["Si", 0.0, 0.3333, 0.1557], ["C", 1.0, 0.5, 0.1685], ["C", 0.1667, 0.8333, 0.1685], ["C", 0.0, 0.0, 0.1685], ["C", 0.1667, 0.3333, 0.1685], ["C", 0.3333, 0.6667, 0.1685], ["C", 0.3333, 0.1667, 0.1685], ["C", 0.5, 0.5, 0.1685], ["C", 0.6667, 0.8333, 0.1685], ["C", 0.5, 1.0, 0.1685], ["C", 0.6667, 0.3333, 0.1685], ["C", 0.8333, 0.6667, 0.1685], ["C", 0.8333, 0.1667, 0.1685], ["Si", 1.0, 0.5, 0.2076], ["Si", 0.1667, 0.8333, 0.2076], ["Si", 0.0, 0.0, 0.2076], ["Si", 0.1667, 0.3333, 0.2076], ["Si", 0.3333, 0.6667, 0.2076], ["Si", 0.3333, 0.1667, 0.2076], ["Si", 0.5, 0.5, 0.2076], ["Si", 0.6667, 0.8333, 0.2076], ["Si", 0.5, 1.0, 0.2076], ["Si", 0.6667, 0.3333, 0.2076], ["Si", 0.8333, 0.6667, 0.2076], ["Si", 0.8333, 0.1667, 0.2076], ["C", 0.1667, 0.6667, 0.2206], ["C", 0.3333, 0.0, 0.2206], ["C", 0.1667, 0.1667, 0.2206], ["C", 0.3333, 0.5, 0.2206], ["C", 0.5, 0.8333, 0.2206], ["C", 0.5, 0.3333, 0.2206], ["C", 0.6667, 0.6667, 0.2206], ["C", 0.8333, 0.0, 0.2206], ["C", 0.6667, 0.1667, 0.2206], ["C", 0.8333, 0.5, 0.2206], ["C", 0.0, 0.8333, 0.2206], ["C", 0.0, 0.3333, 0.2206], ["H", 0.1667, 0.6667, 0.2426], ["H", 0.3333, 0.0, 0.2426], ["H", 0.1667, 0.1667, 0.2426], ["H", 0.3333, 0.5, 0.2426], ["H", 0.5, 0.8333, 0.2426], ["H", 0.5, 0.3333, 0.2426], ["H", 0.6667, 0.6667, 0.2426], ["H", 0.8333, 0.0, 0.2426], ["H", 0.6667, 0.1667, 0.2426], ["H", 0.8333, 0.5, 0.2426], ["H", 0.0, 0.8333, 0.2426], ["H", 0.0, 0.3333, 0.2426], ["N", 0.2305, 0.7323, 0.7016], ["Sc", 0.2342, 0.3039, 0.6775], ["N", 0.0423, 0.2616, 0.6995], ["Sc", 0.4968, 0.5437, 0.8318], ["O", 0.967, 0.6395, 0.8568], ["O", 0.1283, 0.4543, 0.6569], ["N", 0.1546, 0.8324, 0.6027], ["Sc", 0.6553, 0.9625, 0.6745], ["Zn", 0.3259, 0.8371, 0.6184], ["Sc", 0.4887, 0.9534, 0.8728], ["O", 0.5466, 0.1216, 0.7588], ["Zn", 0.4635, 0.6256, 0.9442], ["Zn", 0.8731, 0.963, 0.8862], ["Zn", 0.1508, 0.9853, 0.6264], ["O", 0.5098, 0.5016, 0.5994], ["Zn", 0.6685, 0.4908, 0.9497], ["Sc", 0.241, 0.3921, 0.8878], ["Zn", 0.0094, 0.674, 0.9482], ["Zn", 0.4142, 0.8476, 0.7189], ["N", 0.7912, 0.9094, 0.6948], ["O", 0.3911, 0.3005, 0.7554], ["Zn", 0.9471, 0.0995, 0.7738], ["N", 0.1063, 0.5014, 0.7565], ["O", 0.2952, 0.8077, 0.86], ["Sc", 0.7992, 0.6655, 0.8604], ["Sc", 0.9304, 0.3358, 0.6758], ["Zn", 0.1468, 0.4085, 0.7265], ["O", 0.1706, 0.5817, 0.8218], ["Zn", 0.8945, 0.3828, 0.7573], ["O", 0.1427, 0.753, 0.9163], ["Zn", 0.3862, 0.2295, 0.8502], ["N", 0.7974, 0.1488, 0.649], ["O", 0.8157, 0.1705, 0.7529], ["O", 0.9876, 0.9978, 0.5998], ["Sc", 0.7287, 0.9045, 0.8305], ["O", 0.1359, 0.4919, 0.9008], ["Zn", 0.4572, 0.672, 0.7665], ["O", 0.0324, 0.8254, 0.6553], ["O", 0.1703, 0.3309, 0.9653], ["Zn", 0.4951, 0.6786, 0.6228], ["O", 0.3371, 0.1701, 0.5999], ["Zn", 0.9402, 0.0723, 0.714], ["Zn", 0.0964, 0.1873, 0.8359], ["Sc", 0.633, 0.987, 0.7696], ["Zn", 0.554, 0.4233, 0.8952], ["Zn", 0.2899, 0.6147, 0.6792], ["Zn", 0.4396, 0.1317, 0.6819], ["Sc", 0.6699, 0.4937, 0.6261], ["N", 0.4976, 0.4943, 0.9661], ["Zn", 0.7207, 0.4501, 0.6824], ["N", 0.5583, 0.3277, 0.9269], ["O", 0.1491, 0.1504, 0.6464], ["O", 0.5022, 0.8991, 0.9122], ["O", 0.9288, 0.0097, 0.849], ["O", 0.8102, 0.3684, 0.7078], ["Sc", 0.3704, 0.0138, 0.7823], ["O", 0.3501, 0.9819, 0.6496], ["O", 0.9908, 0.9979, 0.9648], ["N", 0.6527, 0.559, 0.7087], ["O", 0.848, 0.1755, 0.5958], ["Zn", 0.8071, 0.8032, 0.615], ["Zn", 0.0693, 0.6834, 0.8213], ["Zn", 0.6641, 0.7535, 0.7195], ["Sc", 0.1289, 0.6581, 0.8815], ["O", 0.8442, 0.0642, 0.9153], ["Zn", 0.4627, 0.41, 0.7225], ["O", 0.7659, 0.9502, 0.7915], ["O", 0.5633, 0.2989, 0.6564], ["O", 0.4455, 0.8883, 0.7959], ["N", 0.9924, 0.4957, 0.9632], ["N", 0.6591, 0.8386, 0.6015], ["N", 0.1557, 0.3268, 0.6002], ["O", 0.0195, 0.775, 0.7945], ["N", 0.7708, 0.7599, 0.8975], ["Zn", 0.8751, 0.8239, 0.673], ["Sc", 0.6701, 0.9957, 0.9405], ["O", 0.6653, 0.8329, 0.9637], ["O", 0.8343, 0.1565, 0.9657], ["Zn", 0.8105, 0.7899, 0.9371], ["O", 0.1757, 0.2305, 0.9147], ["O", 0.3381, 0.1683, 0.9669], ["N", 0.6559, 0.322, 0.6009], ["O", 0.1797, 0.8431, 0.9674], ["O", 0.2378, 0.9441, 0.7509], ["Sc", 0.4912, 0.1613, 0.6238], ["Zn", 0.8173, 0.635, 0.7931], ["Zn", 0.8188, 0.3262, 0.6209], ["O", 0.5492, 0.0402, 0.6988], ["Zn", 0.1662, 0.499, 0.6178], ["N", 0.2892, 0.3364, 0.8482], ["Zn", 0.5162, 0.1697, 0.9475], ["Zn", 0.5585, 0.6943, 0.8881], ["Zn", 0.1867, 0.8312, 0.6751], ["N", 0.3243, 0.6672, 0.9617], ["Zn", 0.6776, 0.1852, 0.7254], ["Sc", 0.0004, 0.1666, 0.6236], ["O", 0.8571, 0.4871, 0.6495], ["N", 0.8323, 0.663, 0.9627], ["Zn", 0.9879, 0.6635, 0.6226], ["Zn", 0.1471, 0.5074, 0.9417], ["Zn", 0.6888, 0.018, 0.6167], ["N", 0.8268, 0.6496, 0.5999], ["Zn", 0.0271, 0.8351, 0.7545], ["N", 0.5256, 0.7305, 0.8498], ["Sc", 0.0081, 0.1602, 0.9418], ["Zn", 0.546, 0.5963, 0.6754], ["Zn", 0.2421, 0.1229, 0.7374], ["O", 0.6119, 0.4787, 0.8589], ["O", 0.3984, 0.5472, 0.7948], ["O", 0.9918, 0.4909, 0.5991], ["Zn", 0.557, 0.3134, 0.7731], ["O", 0.725, 0.6845, 0.8216], ["O", 0.7596, 0.4636, 0.7696], ["O", 0.3266, 0.2028, 0.7003], ["O", 0.4937, 0.7557, 0.6629], ["O", 0.0278, 0.0255, 0.7465], ["Zn", 0.5819, 0.1496, 0.8307], ["N", 0.5064, 0.0079, 0.9638], ["O", 0.3993, 0.4525, 0.6509], ["Zn", 0.3723, 0.7429, 0.8282], ["O", 0.4699, 0.1988, 0.8085], ["N", 0.4314, 0.5149, 0.9087], ["O", 0.7146, 0.6768, 0.6495], ["Zn", 0.3238, 0.3386, 0.618], ["O", 0.6582, 0.0403, 0.8444], ["O", 0.0567, 0.2427, 0.8006], ["N", 0.5483, 0.8149, 0.7409], ["O", 0.4679, 0.1268, 0.8651], ["O", 0.339, 0.4902, 0.7054], ["Sc", 0.1762, 0.4517, 0.7937], ["Zn", 0.1074, 0.6559, 0.7336], ["Sc", 0.3554, 0.3243, 0.9407], ["O", 0.5063, 0.0077, 0.5991], ["Zn", 0.8213, 0.5994, 0.7327], ["Sc", 0.3258, 0.8376, 0.9407], ["N", 0.3306, 0.6723, 0.6028]]}, "definitions": "The barrier for holes is the channel's valence edge less the insulator's, and that for electrons is the insulator's conduction edge less the channel's. By our own rule, the glass's valence edge passes over one filled level for every 20 anions, which in oxides usually puts it 0.2 to 0.7 eV under the highest, and with nitrogen can put it further. Its conduction edge passes over up to as many empty levels that are spread over fewer than ten atoms.", "run_times": ["r²SCAN and HSE06 on the channel's crystal (8 atoms): 8 s on 16 vCPUs (Intel Xeon).", "melt, quench and vibrations of the glass with PET-MAD, 6 runs (134 atoms): 1,525 to 3,620 s each on 4 vCPUs (AMD EPYC, Intel Xeon).", "r²SCAN relaxation of the glass in the DFT code, 6 runs (134 atoms): 184 to 1,358 s each on 16 vCPUs (Intel Xeon).", "levels of the glass in the DFT code, once with HSE06 and twice with dielectric-dependent PBE0, 6 runs (134 atoms): 688 to 2,129 s each on 16 vCPUs (Intel Xeon).", "melt and quench of the insulator on the channel with PET-MAD, 10 runs (304 atoms): 713 to 1,803 s each on 16 vCPUs (AMD EPYC, Intel Xeon).", "r²SCAN relaxation of the stack in the DFT code, 10 runs (400 atoms): 413 to 1,052 s each on 16 vCPUs (AMD EPYC, Intel Xeon)."]}